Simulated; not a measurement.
{"formula": "ErAu", "space_group": "Pm-3m", "property": "relaxed structure and ground state", "method": {"name": "r²SCAN+D3", "program": "our DFT code", "in_general": "The crystal is relaxed with density functional theory in our DFT code, a plane-wave PAW code, using r²SCAN+D3, with spin. That is r²SCAN, a meta-GGA functional, with the D3(BJ) correction for dispersion forces. DFT starts from a learned potential's guess (PET-MAD or PET-OMat) where that lies near the starting structure, and from the starting structure too where the guess goes far. A few collinear magnetic orders are tried wherever a moment survives, and the relaxation keeps the starting symmetry unless such an order lowers it. All this is at 0 K, for perfectly ordered crystals, without zero-point energy, spin–orbit coupling or a Hubbard U. D3 adds an attraction between pairs of atoms, whose strength goes by their elements and their numbers of neighbours. It is used with Becke–Johnson damping and without its three-body term. D4 has one, but its pair terms differ too, since they depend on charges and have other fitted numbers. In the binding between layers, chains or molecules, that difference outweighed the triples in about half of 38 crystals that we compared. For some elements the pairs' strength can change abruptly with the number of neighbours, which put steps of up to 75 meV per atom in the energies of their measured crystals as we scaled the cells. Such steps turned up with Cr, Mn, Fe, Co, Ni, Ge, Mo, Tc, Ru, Pd, In, Sn, W, Re, Tl and Pb, though seldom with some of them.", "caveats": ["Holding 4f in the core leaves false steps in formation energy. Beyond La's own error against measurement, our sesquioxides in plain r²SCAN are bound too weakly by 0.4 eV for each Pr, 0.25 for Nd and 0.1 for Sm, and too strongly by up to 0.1 for Tb to Er and 0.2 for Tm.", "The steps are smaller in alloys. The energy above competing phases mostly cancels these steps. A frozen 4f shell overstates the lanthanides' contraction. In our r²SCAN tests against measured cells, insulators' volumes were typically 2% too large with Pr or Nd and 1 to 2% too small with Dy to Tm, against 0.5% too large with Y, La or Lu.", "Our PAW files hold the 4f electrons of Er in the core, as those of a trivalent ion, so its 4f moments and levels are left out unless a method treats that shell by name."]}, "notes": ["Er is calculated as trivalent, with its 4f electrons held in the core, so their moment and levels are left out. Its PAW file is pslibrary's, regenerated by Quantum ESPRESSO 7.5's atomic code with an added f projector that was set by agreement with VASP.", "Holding 4f in the core leaves false steps in formation energy. Beyond La's own error against measurement, our sesquioxides in plain r²SCAN are bound too weakly by 0.4 eV for each Pr, 0.25 for Nd and 0.1 for Sm, and too strongly by up to 0.1 for Tb to Er and 0.2 for Tm. Gd's and Lu's, with 4f in the valence, are 0.15 and 0.2 too weak on that scale. The steps are smaller in alloys. The energy above competing phases mostly cancels these steps. A frozen 4f shell overstates the lanthanides' contraction. In our r²SCAN tests against measured cells, insulators' volumes were typically 2% too large with Pr or Nd and 1 to 2% too small with Dy to Tm, against 0.5% too large with Y, La or Lu."], "values": {"volume_Å3_per_atom": 21.73, "density_g_per_cm3": 13.92, "formation_energy_eV_per_atom": -0.958, "band_gap_eV": 0.0, "magnetic_order_without_4f_moments": "none"}, "structure": {"cell": {"a": 3.516}, "sites": [["Er", "1a", 0, 0, 0], ["Au", "1b", 0.5, 0.5, 0.5]], "relaxed_in": "r²SCAN+D3", "starting_structure": "a measured one from the Crystallography Open Database", "before_relaxation": {"space_group": "Pm-3m", "cell": {"a": 3.535}, "sites": [["Er", "1a", 0, 0, 0], ["Au", "1b", 0.5, 0.5, 0.5]]}}, "measured": ["Measured at an unlisted temperature: a = 3.535 Å (McMasters et al., Journal of the Less Common Metals, 1971; COD 1510124). The relaxed volume is 1.6% smaller."], "notes_on_the_results": {"notes": ["Relaxed ErAu: space group Pm-3m, 2 atoms in the primitive cell, 21.73 Å³ per atom, 13.92 g/cm³", "Neighbours: Er has 8 Au at 3.04 Å and 6 Er at 3.52 Å. Au has 8 Er at 3.04 Å and 6 Au at 3.52 Å.", "Formation energy: −0.958 eV per atom, from hcp Er (space group P6_3/mmc, with weak ferromagnetic 5d moments in r²SCAN+D3) and fcc Au (space group Fm-3m).", "Magnetism: no moments. No lower state came from starting with parallel spins. Er's 4f moment is left out, since its 4f electrons are held in the core.", "Band gap (r²SCAN+D3): none, so it is a metal. The density of states at the Fermi level, averaged over about 0.1 eV, is 0.45 per eV per atom."]}, "run_times": {"this_calculation": ["Our DFT code, r²SCAN+D3 single point, 4 runs (2 atoms): from 1 s (1,372 k-points, light settings) to 4 s (1,372 k-points, spin-polarised, light settings) on 4 vCPUs (AMD EPYC), summing to 11 s.", "Our DFT code, r²SCAN+D3 relaxation, 2 runs (2 atoms): 10 s (2,048 k-points, 5 steps) and 12 s (5,324 k-points, 4 steps) on 4 vCPUs (AMD EPYC).", "Our DFT code, r²SCAN+D3 single point with band energies (2 atoms, 11×11×11 k-mesh, bands at 176 k-points): 3 s on 4 vCPUs (AMD EPYC).", "s-dftd3, D3 dispersion energies at several volumes (2 atoms): 1 s on 4 vCPUs (Intel Xeon).", "Together these used 2.5 vCPU-minutes."]}}